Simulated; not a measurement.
{"formula": "SnS2", "space_group": "P-3m1", "property": "point defect", "of": {"defect": "Fe on Sn's site"}, "method": {"name": "r²SCAN+rVV10 supercell at one k-point, searched from several starting structures in PBEsol, corrected for its size, and set against HSE06's band edges, with the energies of the states that are stable or nearly so from a larger supercell of 108 atoms", "program": "VASP 6.6.1, with our DFT code for the band edges and the permittivity, and pydefect 0.10.1 for the correction", "known_error": "Twenty-nine levels of Ti to Cu, nearly all in tetrahedral semiconductors, were 0.2 eV from measured ones on average, but both in gaps of over 3.5 eV were 0.8 too high; formation energies were 0.5 eV off for Schottky and Frenkel pairs, nearly all in halides, and a like calculation of neutral oxygen vacancies was 0.8 eV off; those tests had no larger supercell."}, "notes": ["Charges from +4 to −4 were calculated, in a supercell of 54 atoms whose images lie 11.0 Å apart. There, at one mean-value k-point, away from Γ, VASP relaxed 49 defect structures with PBEsol, and then, with r²SCAN+rVV10, the best at each charge that the defect held. A relaxation stops, often at its first step in the second functional, once it is predicted to gain under 4 meV more in the first or 8 meV in the second, and that gain is counted. One that runs out of steps may have up to 50 meV left. The size correction (after Kumagai and Oba) uses a static permittivity of 5.6 to 17.0 by axis.", "The remaining notes are on the crystal's structure and ground state.", "The gap in r²SCAN+rVV10 is typically 20 to 30% too narrow, by our tests."], "caution": "Some of these results are doubtful; see the notes after them.", "values": {"host_band_gap_eV": 2.32, "stable_charges": [4, 1, 0, -1, -2], "further_charges_may_be_stable": true, "transition_levels": [{"charges": "+4/+1", "above_valence_band_eV": 0.29, "below_conduction_band_eV": 2.03}, {"charges": "+1/0", "above_valence_band_eV": 0.55, "below_conduction_band_eV": 1.77}, {"charges": "0/-1", "above_valence_band_eV": 1.34, "below_conduction_band_eV": 0.98}, {"charges": "-1/-2", "above_valence_band_eV": 2.24, "below_conduction_band_eV": 0.08}], "formation_energy_with_fermi_level_at_valence_band_top_eV": {"+4": -0.2, "+3": 0.25, "+2": 0.46, "+1": 0.67, "0": 1.22, "-1": 2.57, "-2": 4.81}, "formation_energy_with_fermi_level_in_mid_gap_eV": 1.22, "growth_for_these_energies": {"favours_the_defect": "most", "chemical_potentials_from_elements_at_0_K_eV": {"Fe": -0.68, "Sn": -0.53}, "in_equilibrium_with": ["solid FeS₂ from the Materials Project"]}, "unpaired_electrons": {"+4": 2, "+1": 3, "0": 2, "-1": 1, "-2": 0}, "capture_of_a_carrier": {"charge_before": -1, "captures": "hole", "zero_phonon_line_eV": 1.34, "relaxation_energy_eV": 0.22, "mean_phonon_energy_meV": null, "huang_rhys_factor": null, "classical_barrier_to_nonradiative_capture_eV": null, "emission_peak_if_radiative_eV": 1.12, "emission_width_at_300_K_eV": 0.25}}, "structure": {"cell": {"a": 3.661, "c": 5.965}, "sites": [["Sn", "1a", 0, 0, 0], ["S", "2d", "1/3", "2/3", 0.2455]], "relaxed_in": "r²SCAN+rVV10", "starting_structure": "a calculated one from the Materials Project"}, "ground_state": {"method": "r²SCAN+rVV10", "program": "our DFT code", "energy_above_hull_meV_per_atom": 0, "magnetic_order": "none"}, "notes_on_the_results": {"notes": ["Aligned by the mean electrostatic potential, HSE06's valence-band top lies 0.39 eV below r²SCAN+rVV10's, and its conduction-band bottom 0.19 eV above r²SCAN+rVV10's, whose gap is 1.74 eV with the supercell's settings. These values leave out spin–orbit coupling, which hardly changes the ground state's gap. Unless it is said below, a deep level stays put while those edges move, so its depth changes by that edge's shift.", "With r²SCAN+rVV10, VASP also relaxed the states that are stable or nearly so in a larger supercell, of 108 atoms whose images lie 14.0 Å apart, and corrected them likewise. That changed their energies by +1.31 eV at +4, +0.93 eV at +3, +0.35 eV at +2, 0.00 eV at +1, +0.06 eV at 0, −0.02 eV at −1 and −0.20 eV at −2. The results include those changes, while the structures, the relaxation that follows a capture and any other state's energy are the first cell's. Counting from the valence-band top, the first cell alone gave (+4/0) at 0.67 eV; (0/−1) at 1.43 eV.", "The level (+4/+1) takes more than one electron at once (negative U), and there the charge +3 lies 0.15 eV higher and +2 lies 0.08 eV higher.", "At a charge of −2, it has 6 S at 2.33 Å, where Sn had 6 S at 2.57 Å. At a charge of −1, with one unpaired electron and 86% of the atoms' spin on one Fe, it has 6 S at 2.35 Å, where Sn had 6 S at 2.57 Å. At a charge of 0, with two unpaired electrons and 84% of the atoms' spin on one Fe, it has 6 S at 2.35 to 2.37 Å, where Sn had 6 S at 2.57 Å. At a charge of +1, with three unpaired electrons and 80% of the atoms' spin on one Fe, it has 6 S at 2.27 to 2.44 Å, where Sn had 6 S at 2.57 Å. At a charge of +4, with two unpaired electrons and 84% of the atoms' spin on one Fe, it has 6 S at 2.25 to 2.43 Å, where Sn had 6 S at 2.57 Å, and lies 0.7 Å off the site, and 5 S atoms have moved 0.8 to 1.0 Å off their sites.", "At a charge of −1 the defect can capture a hole from the valence-band top, which frees 1.34 eV. The atoms then move, by 1.1 amu^½ Å in mass-weighted distance, and give 0.22 eV to phonons, so the emission peaks at 1.12 eV. Of that relaxation, 0.15 eV is the correction for the cell's size, mostly for the ions' polarisation beyond it. The motion and its forces are only those within the cell. They relax too little within the cell for the phonons' energy to be told from noise, but by a classical estimate the band is 0.25 eV wide at half its height at 300 K. As it came, that energy is 34 meV, for a Huang–Rhys factor of 6.6, which is only for information. The two states' parabolas cross 1.4 eV up, which is the classical barrier to capture without light. Any error in HSE06's gap passes into these energies. This isn't the light of a transition within Fe's own d or f shells, which wasn't calculated. With so little relaxation the barrier can't be told from noise either. In our tests in GaN, this method's emission peaks were 0.15 to 0.9 eV too low.", "Where Fe has a partly filled d or f shell, its levels are less sure, since r²SCAN misplaces such a shell. That near the valence-band top, and at so high a charge, (+4/+1) may not lie in the gap at all, given the error of the correction for the cell's size. That near the conduction-band bottom, and at so high a charge, (−1/−2) may not lie in the gap at all, given the error of the correction for the cell's size.", "With the Fermi level less than 0.05 eV above the valence-band top its energy is below zero, so it would form until it had pushed the Fermi level back.", "The level (+4/+1) lies inside r²SCAN's own valence band, and would leave the gap if it moved with that edge to HSE06's. The level (−1/−2) lies inside r²SCAN's own conduction band, and would leave the gap if it moved with that edge to HSE06's. At a charge of +4 and +3 the larger supercell changed the energy by far more than is usual, so the two cells may have relaxed to different structures, and the energies and levels there are less sure. Only the nearest neighbours are listed, so longer bonds may be left out."]}, "run_times": {"this_property": ["Our DFT code, r²SCAN single point, 2 runs (3 atoms): 4 s (196 k-points) and 5 s (700 k-points) on 4 vCPUs (AMD EPYC).", "Our DFT code, r²SCAN single point with band energies, 4 runs (3 atoms): from 3 s (196 k-points, bands at 32 k-points) to 4 s (288 k-points, bands at 4 k-points) on 4 vCPUs (AMD EPYC), summing to 15 s.", "Our DFT code, HSE06 single point with band energies (3 atoms, 196 k-points, bands at 6 k-points): 25 s on 16 vCPUs (AMD EPYC).", "Our DFT code, r²SCAN DFPT Γ-point phonons, permittivity and Born charges with their ground state (3 atoms, 243 k-points, 243-point k-mesh for the density and further k-points of its own for the field's response): 14 s on 4 vCPUs (AMD EPYC).", "pydefect, finite-size charge corrections, 66 runs: 2 to 4 s each on 4 vCPUs, summing to 2.5 min.", "Its runs, timed or not, include those on the perfect crystal, and any on an element, but not those behind its hull of competing phases."]}}